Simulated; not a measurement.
{"formula": "MgV2O2F6", "space_group": "P1", "property": "magnetic ordering temperature, exchange couplings and magnons", "method": {"name": "r²SCAN+U (U = 1 eV on V) fit to collinear orders' energies, with a classical Monte Carlo", "program": "The DFT code and UppASD 6.0.2", "known_error": "On oxides and fluorides with a U it was mostly too low, and came within a quarter of the measured ordering temperature for 7 of 9 in our first test but only 1 of 11 in a second, where it gave 0.1 to 2 times the measured one, and it was far too high for a ferromagnetic iodide."}, "notes": ["These values belong to the calculated collinear order, which may well not be the real one, and another order would have others.", "The couplings are from the energies of collinear orders, with the relaxed crystal held. 19 runs were made, in cells of up to 22 atoms. The k-meshes have 32 to 72 points.", "The Curie–Weiss temperature is much rougher than an ordering temperature, and can have the wrong sign where couplings compete.", "A coupling's neighbours are the number of such pairs that an atom of its first site has, on average.", "With the same couplings, quantum spins S would have mean-field and Curie–Weiss temperatures (S + 1)/S times as large as these classical ones.", "With a U the couplings and magnons may still be too strong. Classical spins order too low, which can hide that in the temperature.", "An element's sites are numbered as they come in the structure.", "The remaining notes are on the crystal's structure and ground state.", "In our tests on five chlorides and bromides, the gap in r²SCAN with a U was up to 1.5 eV too narrow. We have tested no fluoride, whose gap may be several eV too narrow.", "r²SCAN+U can choose the wrong magnetic order, or give one to a crystal that really has none.", "A U can give moments to a compound with one d electron that really has none, as it does the metal SrVO₃, and VO₂, whose ions really pair."], "caution": "Some of these results are doubtful; see the notes after them.", "values": {"curie_temperature_K": 23, "mean_field_temperature_K": 165, "curie_weiss_temperature_K": 165, "model_keeps_the_order": true, "magnon_bandwidth_meV": 168, "mean_spins_with_what_they_induce_μB": {"V1": 1.0, "V2": 1.0}, "chief_couplings": [{"pair": "V1–V2", "distance_Å": 3.53, "neighbours": 1, "J_meV": 20.5}, {"pair": "V1–V2", "distance_Å": 3.55, "neighbours": 1, "J_meV": 20.6}, {"pair": "V1–V2", "distance_Å": 3.78, "neighbours": 1, "J_meV": 0.7}, {"pair": "V1–V2", "distance_Å": 4.06, "neighbours": 1, "J_meV": 0.15}, {"pair": "V1–V1", "distance_Å": 5.21, "neighbours": 2, "J_meV": 0.38}, {"pair": "V2–V2", "distance_Å": 5.21, "neighbours": 2, "J_meV": 0.35}]}, "structure": {"cell": {"a": 5.209, "b": 5.329, "c": 5.935, "alpha": 64.81, "beta": 88.24, "gamma": 87.64}, "sites": [["Mg", "1a", 0, 0, 0], ["V", "1a", 0.3053, 0.0423, 0.4454], ["V", "1a", 0.7889, 0.498, 0.435], ["O", "1a", 0.5473, 0.2232, 0.4561], ["O", "1a", 1.043, 0.3281, 0.3895], ["F", "1a", -0.0245, 0.8328, 0.3881], ["F", "1a", 0.1847, 0.8766, 0.7798], ["F", "1a", 0.3009, 0.1269, 0.1005], ["F", "1a", 0.4818, 0.6966, 0.5032], ["F", "1a", 0.7285, 0.731, 0.0929], ["F", "1a", 0.8267, 0.3346, 0.7902]], "relaxed_in": "r²SCAN+U (U = 1 eV on V)", "starting_structure": "a calculated one from the Materials Project"}, "ground_state": {"method": "r²SCAN+U", "program": "dft", "energy_above_hull_meV_per_atom": 73, "magnetic_order": "ferromagnetic", "kind_of_order_is_decided_in_this_method": false}, "notes_on_the_results": {"notes": ["They are fitted to E = −Σ J e·e over pairs of unit vectors, so a positive J favours parallel spins. There are 8 couplings, out to 5.9 Å, which take in those of longer bonds. Of the couplings, 2 are too small to tell from none, and taken as none. The fit has no separate term for 3 bonds within that reach, the shortest at 5.33 Å, so their couplings are either missing or taken in by others. The fit misses the energies by 0.07 meV per spin, where those energies span 42 meV per spin.", "All of one atom's couplings add up to: V1 +42.7, V2 +42.6 meV.", "In the model this order is stable against every small turn, so no spiral, canting or other order lies lower.", "In one direction its order has next to no stiffness, since its layers or chains are hardly coupled or since couplings cancel, and a lone layer or chain of such spins never quite orders. So the Monte Carlo's figure is only an estimate: the temperature at which the order spreads across the finite sample that was simulated, or across one of its layers. Whether and where the real crystal orders would depend on its anisotropy and on quantum fluctuations, which are left out.", "The magnons are from linear spin-wave theory without anisotropy, and some spins twist almost freely, at least in one direction, so no stiffness is given for the long waves.", "The remaining notes are on the crystal's structure and ground state.", "The crystal's relaxation moved far from the starting structure.", "Another structure of this formula, one from the Materials Project in space group P1 too but with its atoms arranged differently, lies 11 meV per atom below the crystal.", "The magnetic order is undecided, since the lowest states are too close to rank with confidence."]}, "run_times": {"this_property": ["r²SCAN+U single point, 2 runs (11 atoms, 72 k-points, spin-polarised): 22 to 27 s each on 4 vCPUs (AMD EPYC).", "r²SCAN+U single point, 17 runs (22 atoms, spin-polarised): from 9 s (36 k-points) to 20 s (45 k-points) on 16 vCPUs, summing to 4.0 min.", "UppASD, classical Heisenberg Monte Carlo temperature scan with the model's ground state and spin waves (2 spins and 6 couplings per cell, supercells of some thousands of spins): 15 s on 16 vCPUs (Intel Xeon).", "Together these used 71 vCPU-minutes."]}}